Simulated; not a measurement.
{"formula": "SrLaSe2", "space_group": "P4/mmm", "property": "electric field gradients and quadrupole couplings", "method": {"name": "r²SCAN+rVV10", "program": "dft", "known_error": "In our tests on 74 crystals, 83 quadrupole couplings of various elements lay typically 10% from the measured ones, and within 25% four times in five, though small ones can be far off."}, "notes": ["The gradients are for atoms at rest. Vzz is the tensor's principal value of largest size. A coupling is the size of eQVzz/h, for the isotope's tabulated quadrupole moment Q (Stone, IAEA, INDC(NDS)-0833, 2021). A site's number counts its element's sites in the structure's order."], "caution": "Some of these results are doubtful; see the notes after them.", "values": {"sites": {"Sr": {"Vzz_1e21_V_per_m2": 0.51, "asymmetry": 0.0, "isotope": "87Sr", "quadrupole_coupling_size_MHz": 3.78, "highest_NQR_line_MHz": 0.631}, "La": {"Vzz_1e21_V_per_m2": 1.15, "asymmetry": 0.0, "Vzz_axis": "along c (towards a neighbouring Se)", "isotope": "139La", "quadrupole_coupling_size_MHz": 5.73, "highest_NQR_line_MHz": 1.23}, "Se1": {"Vzz_1e21_V_per_m2": -0.4, "asymmetry": 0.0}, "Se2": {"Vzz_1e21_V_per_m2": 1.38, "asymmetry": 0.0}}}, "structure": {"cell": {"a": 4.336, "c": 6.149}, "sites": [["Sr", "1a", 0, 0, 0], ["La", "1d", 0.5, 0.5, 0.5], ["Se", "1b", 0, 0, 0.5], ["Se", "1c", 0.5, 0.5, 0]], "relaxed_in": "r²SCAN+rVV10", "starting_structure": "a calculated one from the Alexandria database"}, "ground_state": {"method": "r²SCAN+rVV10", "program": "dft", "energy_above_hull_meV_per_atom": 38, "magnetic_order": "none"}, "notes_on_the_results": {"notes": ["At La, a coarser mesh of k-points changes the gradient by 11%.", "At Sr, Se1 and Se2, a coarser mesh of k-points may change the gradient by up to a quarter, or by 0.04 × 10²¹ V/m² where it is small."]}, "run_times": {"this_property": ["r²SCAN+rVV10 single point with electric field gradients, 2 runs (4 atoms): 10 s (3,388 k-points) and 18 s (8,424 k-points) on 16 vCPUs (AMD EPYC)."]}}